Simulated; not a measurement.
{"material": "amorphous SiO₂/largely crystalline HfO₂ with an oxide layer of 50% Be and 50% Ho, at 10.9×10¹⁴ cations/cm²", "family": "thinner and thicker dipole layers between amorphous silica and largely crystalline hafnia", "design": {"dopant": "Ho", "codopant": "Be", "share": 50, "cations": 12}, "added_cations_1e14_per_cm2": {"Be": 5.44, "Ho": 5.44}, "method": "Learned potentials made this structure. NEP89 quenched the two films, and PET-MAD relaxed them, and then, with every mass set to 25 u, melted the middle of the stack at 5000 K, held it at 3200 K for 4.5 ps, cooled it to 1400 K in 9 ps and then to 100 K, and relaxed it. r²SCAN in our DFT code at 500 eV (PAW, Γ point, dipole correction) then relaxed it for up to 12 steps, towards 0.12 eV/Å. Atoms tagged 0 stayed where the potentials put them, and those tagged 2 moved as one body. The undoped stacks' and crystalline oxides' values were calculated beforehand in our DFT code, with the same PAW files. A threshold shift is the vacuum step of a blank, which is the same stack with a layer of HfO₂, less this stack's. The learned potential is poor for open 4f shells, so it melted Y in place of Ho, and only the DFT relaxation tells the two apart. There Ho is trivalent, with its 4f electrons held in the core, so their levels are left out of the gap. The blank's layer has as many cations as this one. What HSE06 adds to the blank is taken from a blank with eight. No cell was tested for whether bonds still join the silica to the hafnia.", "check_against_measurements": "At this dose the method failed its check. With La, Al and Y, mean shifts from the blank were 0.37 V off, where predicting no shift gives 0.29, though the three came out in the measured order. From the stack with no layer, which wasn't the check's zero, they were 0.20 V off. The measured values were interpolated or scaled from other doses, and the other elements and quantities are unchecked at this one. No measured shift was compared for Be. No measured shift was compared for Ho.", "limits": "There is no silicon channel, gate metal or fixed charge, and the layer was put at the interface by hand. The potentials have no explicit long-range electrostatics. PET-MAD's energies favour large dipoles more than r²SCAN's do, so it probably exaggerates differences between layers. The slab's free faces can set its gap. The melt's height is fixed by an assumed volume for each oxide, which the added thickness mostly repeats.", "note": "This is one small glass. Its step scatters from glass to glass by 0.6 to 1.2 V, depending on the layer, so only the mean of many is a prediction. A state's shares are as our DFT code divides it among the atoms, and another division would give other shares.", "caution": "Some of these results are doubtful; see the notes after them.", "zero_of_the_shifts": "The blank only adds HfO₂ to HfO₂, which should shift nothing, yet its vacuum step lies 0.41 ± 0.05 V from that of the stack with no layer, for an unknown cause. So the zero of these shifts is unsure by about that much, and those from the blank were mostly more negative than the measured ones. This layer's mean shift is negative from the blank and positive from the stack with no layer, so the calculation doesn't show which way it moves a threshold.", "threshold_shift_of_all_cells_V": {"mean": -0.375, "standard_error": 0.075, "cells": 128, "mean_from_the_stack_with_no_layer": 0.035}, "r2SCAN": {"vacuum_step_hafnia_less_silica_eV": -0.881, "slab_gap_eV": 4.201, "highest_filled_state_shares": {"O": 0.93, "Si": 0.0, "Hf": 0.04, "Be": 0.0, "Ho": 0.02}, "lowest_empty_state_shares": {"O": 0.4, "Si": 0.0, "Hf": 0.6, "Be": 0.0, "Ho": 0.01}, "threshold_shift_V": -0.791, "largest_force_left_eV_per_angstrom": 0.106, "dopants": {"Be": {"effective_coordination_number": 3.25, "oxygen_bond_angstrom": 1.587, "share_of_its_oxygens_on_Si": 0.26, "share_of_its_oxygens_on_Hf": 0.63}, "Ho": {"effective_coordination_number": 5.54, "oxygen_bond_angstrom": 2.294, "share_of_its_oxygens_on_Si": 0.36, "share_of_its_oxygens_on_Hf": 0.52}}, "Si_O_Si_bridges": 42, "oxygens_on_one_Si": 12, "O_O_bonds": 0}, "structure_from_the_learned_potentials": {"cell_angstrom": [10.5, 10.5, 29.0], "elements": "O O O O O Si Si O Si Si Si Si O O O O O O Si O O O Si O Si Si O Si Si O O O O O O Si O O O O Si O O O O Si Si Si O O O Si Si Si O O O O O O O Si O O O Si O O Si Si O O Hf O O O Hf Hf O O O O Hf O O Hf O O Hf O Hf O O O Hf O O O O O Hf Hf O O O O O O O Hf O O O O O O O Hf Hf Hf Hf O O O O O Hf O O Hf Hf O O Hf Hf O O Hf Hf O Hf Hf O O O Be O O Ho Ho O Ho Ho O Be O Ho Ho Be O O O O Be O O O O Be O Be", "tags": "000111011101001011000011101100111010001100010100101011000010011110001111122112112121112111222211122221122222211211121122211122222212112112111221111111111111111111111111111", "positions_angstrom": [[0.65, 7.372, 8.459], [7.923, 1.244, 8.688], [8.606, 9.774, 5.675], [1.515, 1.908, 13.795], [1.924, 0.787, 11.325], [7.8, 6.779, 9.867], [7.054, 9.508, 6.117], [6.634, 7.239, 10.897], [8.181, 2.806, 9.055], [4.976, 7.252, 14.703], [3.577, 5.791, 7.05], [3.437, 9.966, 14.989], [9.646, 9.429, 7.982], [1.666, 3.479, 5.123], [8.882, 8.028, 9.952], [0.365, 2.667, 7.221], [1.47, 6.327, 13.667], [4.161, 6.685, 10.564], [6.63, 6.561, 6.853], [2.725, 1.775, 6.744], [2.504, 6.864, 6.451], [7.392, 6.573, 8.297], [1.718, 0.504, 12.915], [9.89, 0.624, 10.723], [4.407, 3.794, 11.878], [6.426, 0.661, 8.425], [5.732, 0.605, 9.878], [9.183, 4.215, 11.26], [10.016, 9.482, 6.414], [9.395, 3.806, 5.35], [9.465, 3.266, 9.955], [10.471, 4.742, 12.162], [0.48, 9.998, 13.238], [0.58, 0.2, 6.231], [5.084, 2.331, 11.799], [1.262, 1.297, 7.234], [8.175, 3.65, 7.663], [7.003, 2.709, 5.424], [6.908, 2.99, 10.091], [3.523, 4.122, 10.555], [0.353, 3.848, 6.074], [1.536, 0.612, 8.663], [5.041, 6.431, 7.141], [3.137, 10.352, 13.434], [3.737, 4.37, 6.304], [5.36, 6.541, 11.649], [5.783, 1.675, 5.733], [3.136, 2.977, 5.739], [7.353, 0.995, 11.977], [4.432, 2.27, 5.006], [4.458, 8.745, 15.104], [7.929, 3.869, 6.076], [3.033, 5.596, 10.093], [0.862, 0.326, 10.172], [6.676, 9.743, 7.69], [6.801, 7.912, 5.948], [5.627, 1.62, 7.367], [6.175, 0.134, 5.291], [0.728, 4.713, 15.98], [0.434, 5.36, 6.691], [0.163, 8.031, 5.998], [10.242, 8.482, 9.141], [0.743, 9.166, 10.197], [6.447, 6.858, 15.382], [3.803, 6.305, 15.29], [0.928, 6.899, 6.904], [2.892, 5.455, 8.481], [7.207, 5.324, 5.966], [6.305, 1.703, 10.962], [0.802, 6.214, 12.209], [1.693, 6.07, 10.85], [3.471, 3.828, 13.149], [8.613, 5.468, 19.671], [1.566, 0.182, 21.981], [10.31, 8.287, 23.991], [6.86, 6.357, 20.44], [6.692, 8.575, 17.891], [3.314, 1.598, 22.465], [1.937, 9.813, 15.67], [10.264, 1.364, 20.316], [6.815, 0.228, 23.936], [10.392, 7.166, 16.623], [10.312, 6.847, 22.468], [6.75, 4.086, 19.178], [3.378, 6.622, 20.352], [8.54, 0.153, 19.835], [5.062, 7.961, 22.178], [9.047, 4.643, 17.779], [1.434, 10.302, 19.894], [8.143, 6.996, 18.302], [5.063, 9.434, 23.566], [8.574, 5.433, 21.982], [3.313, 0.229, 23.938], [8.56, 7.959, 22.18], [4.721, 2.479, 16.727], [3.23, 1.367, 20.27], [10.284, 6.662, 20.03], [6.809, 8.287, 23.994], [5.062, 2.712, 22.174], [6.814, 5.477, 23.937], [5.063, 4.184, 23.565], [1.776, 5.184, 19.901], [8.776, 9.575, 17.988], [10.316, 5.478, 23.941], [3.313, 5.479, 23.939], [3.314, 8.289, 23.992], [8.574, 0.181, 21.982], [1.565, 5.431, 21.982], [10.315, 0.227, 23.939], [1.77, 1.34, 16.404], [6.772, 9.494, 19.698], [8.563, 2.71, 22.179], [3.31, 9.345, 20.213], [8.698, 5.491, 15.285], [1.074, 0.729, 18.15], [1.562, 7.96, 22.181], [5.22, 1.842, 18.582], [3.412, 7.924, 18.758], [3.311, 6.849, 22.467], [6.81, 6.848, 22.468], [1.563, 9.434, 23.567], [0.094, 4.172, 19.86], [6.786, 1.432, 20.417], [4.686, 4.443, 17.074], [5.068, 0.185, 21.981], [10.315, 3.037, 23.989], [8.563, 9.433, 23.567], [6.811, 3.038, 23.99], [1.566, 2.71, 22.177], [1.565, 4.183, 23.566], [10.054, 8.037, 18.418], [3.315, 3.038, 23.991], [3.928, 0.783, 15.821], [5.211, 5.367, 19.802], [6.812, 1.6, 22.466], [10.157, 9.344, 20.108], [2.756, 2.565, 17.839], [8.566, 4.183, 23.566], [4.976, 0.13, 19.838], [4.725, 9.369, 18.177], [2.741, 5.021, 16.325], [10.314, 1.596, 22.465], [5.064, 5.434, 21.98], [5.242, 6.826, 18.368], [10.32, 7.488, 12.193], [9.952, 5.605, 16.429], [8.652, 1.721, 14.278], [8.743, 8.164, 14.23], [9.244, 9.401, 12.027], [6.997, 4.917, 16.765], [2.326, 5.973, 18.082], [0.389, 8.041, 14.567], [8.079, 0.926, 16.24], [10.415, 2.072, 16.224], [8.033, 6.948, 14.825], [8.188, 1.727, 18.426], [10.192, 2.649, 18.427], [9.965, 3.526, 14.408], [6.773, 2.406, 19.139], [5.128, 7.262, 13.078], [8.461, 3.44, 12.48], [6.734, 9.832, 16.433], [2.919, 3.099, 15.518], [8.089, 1.986, 12.902], [8.482, 5.502, 10.558], [3.466, 4.043, 19.888], [1.544, 8.624, 18.51], [6.638, 2.752, 16.218], [3.399, 2.572, 19.279], [5.565, 4.961, 11.96], [2.712, 2.922, 14.004]]}, "structure_after_r2SCAN": {"cell_angstrom": [10.5, 10.5, 29.0], "elements": "O O O O O Si Si O Si Si Si Si O O O O O O Si O O O Si O Si Si O Si Si O O O O O O Si O O O O Si O O O O Si Si Si O O O Si Si Si O O O O O O O Si O O O Si O O Si Si O O Hf O O O Hf Hf O O O O Hf O O Hf O O Hf O Hf O O O Hf O O O O O Hf Hf O O O O O O O Hf O O O O O O O Hf Hf Hf Hf O O O O O Hf O O Hf Hf O O Hf Hf O O Hf Hf O Hf Hf O O O Be O O Ho Ho O Ho Ho O Be O Ho Ho Be O O O O Be O O O O Be O Be", "tags": "000111011101001011000011101100111010001100010100101011000010011110001111122112112121112111222211122221122222211211121122211122222212112112111221111111111111111111111111111", "positions_angstrom": [[0.65, 7.372, 8.459], [7.923, 1.244, 8.688], [8.606, 9.774, 5.675], [1.701, 1.833, 13.721], [2.049, 0.76, 11.257], [7.825, 6.819, 9.844], [7.054, 9.508, 6.117], [6.671, 7.299, 10.852], [8.164, 2.807, 9.042], [5.036, 7.443, 14.548], [3.577, 5.791, 7.05], [3.566, 10.11, 14.914], [9.646, 9.429, 7.982], [1.666, 3.479, 5.123], [8.92, 8.049, 9.967], [0.365, 2.667, 7.221], [1.385, 6.071, 13.775], [4.196, 6.747, 10.494], [6.63, 6.561, 6.853], [2.725, 1.775, 6.744], [2.504, 6.864, 6.451], [7.392, 6.573, 8.297], [1.87, 0.448, 12.84], [9.97, 0.679, 10.755], [4.518, 3.871, 11.79], [6.426, 0.661, 8.425], [5.719, 0.64, 9.877], [9.154, 4.24, 11.207], [10.016, 9.482, 6.414], [9.395, 3.806, 5.35], [9.45, 3.265, 9.934], [10.46, 4.694, 12.114], [0.615, 9.959, 13.149], [0.58, 0.2, 6.231], [5.21, 2.414, 11.887], [1.262, 1.297, 7.234], [8.175, 3.65, 7.663], [7.003, 2.709, 5.424], [6.875, 3.019, 10.038], [3.886, 4.138, 10.324], [0.353, 3.848, 6.074], [1.536, 0.612, 8.663], [5.041, 6.431, 7.141], [3.28, 10.26, 13.314], [3.737, 4.37, 6.304], [5.372, 6.67, 11.605], [5.783, 1.675, 5.733], [3.136, 2.977, 5.739], [7.436, 1.031, 11.898], [4.432, 2.27, 5.006], [4.58, 8.891, 15.15], [7.929, 3.869, 6.076], [3.162, 5.56, 10.06], [0.914, 0.345, 10.174], [6.676, 9.743, 7.69], [6.801, 7.912, 5.948], [5.627, 1.62, 7.367], [6.175, 0.134, 5.291], [0.699, 4.817, 16.119], [0.434, 5.36, 6.691], [0.163, 8.031, 5.998], [10.262, 8.496, 9.136], [0.75, 9.184, 10.194], [6.53, 7.0, 15.119], [3.823, 6.489, 14.993], [0.928, 6.899, 6.904], [2.892, 5.455, 8.481], [7.207, 5.324, 5.966], [6.333, 1.729, 10.952], [0.897, 6.086, 12.225], [1.846, 5.864, 10.928], [3.308, 3.924, 12.793], [8.692, 5.918, 19.409], [1.669, 0.659, 21.672], [10.414, 8.764, 23.682], [6.934, 6.774, 20.134], [6.785, 8.94, 17.659], [3.417, 2.076, 22.156], [2.066, 9.998, 15.583], [10.376, 1.844, 20.0], [6.918, 0.706, 23.627], [10.457, 7.395, 16.45], [10.415, 7.324, 22.159], [6.769, 4.485, 18.858], [3.484, 7.084, 20.041], [8.678, 0.64, 19.539], [5.165, 8.439, 21.868], [9.025, 5.038, 17.558], [1.549, 10.707, 19.623], [8.274, 7.465, 18.095], [5.166, 9.912, 23.257], [8.677, 5.91, 21.673], [3.416, 0.706, 23.628], [8.663, 8.436, 21.871], [4.811, 2.774, 16.414], [3.347, 1.826, 19.958], [10.384, 7.105, 19.77], [6.912, 8.765, 23.685], [5.166, 3.19, 21.865], [6.917, 5.955, 23.628], [5.166, 4.662, 23.256], [1.842, 5.68, 19.586], [8.938, 10.061, 17.69], [10.419, 5.955, 23.632], [3.416, 5.957, 23.63], [3.417, 8.766, 23.683], [8.677, 0.659, 21.673], [1.668, 5.909, 21.673], [10.418, 0.704, 23.63], [1.849, 1.6, 16.112], [6.909, 9.956, 19.406], [8.666, 3.187, 21.87], [3.431, 9.784, 19.898], [8.792, 5.685, 15.064], [1.192, 1.106, 17.898], [1.665, 8.437, 21.872], [5.436, 2.132, 18.191], [3.517, 8.345, 18.434], [3.414, 7.326, 22.157], [6.914, 7.326, 22.159], [1.666, 9.912, 23.258], [0.209, 4.627, 19.526], [6.912, 1.899, 20.113], [4.742, 4.733, 16.769], [5.171, 0.663, 21.672], [10.418, 3.515, 23.68], [8.666, 9.91, 23.258], [6.914, 3.516, 23.681], [1.669, 3.187, 21.868], [1.668, 4.661, 23.257], [10.148, 8.486, 18.166], [3.418, 3.515, 23.682], [4.028, 1.029, 15.574], [5.278, 5.78, 19.509], [6.915, 2.077, 22.157], [10.247, 9.784, 19.853], [2.81, 2.985, 17.545], [8.67, 4.661, 23.257], [5.098, 0.561, 19.534], [4.861, 9.774, 17.902], [2.745, 5.238, 16.089], [10.418, 2.074, 22.156], [5.167, 5.912, 21.671], [5.352, 7.199, 18.038], [10.557, 7.45, 12.157], [9.968, 5.826, 16.37], [8.816, 1.845, 14.113], [8.852, 8.284, 13.979], [9.355, 9.397, 12.0], [6.994, 5.173, 16.523], [2.466, 6.404, 17.759], [0.484, 8.054, 14.422], [8.181, 1.209, 16.057], [10.485, 2.306, 15.956], [8.102, 7.095, 14.593], [8.327, 2.199, 18.117], [10.354, 3.113, 18.07], [9.922, 3.79, 14.318], [6.887, 2.811, 18.804], [5.134, 7.56, 12.926], [8.344, 3.561, 12.409], [6.904, 10.054, 16.109], [2.973, 3.342, 15.225], [8.158, 2.059, 12.792], [8.522, 5.545, 10.5], [3.498, 4.492, 19.596], [1.634, 9.0, 18.274], [6.72, 3.077, 15.883], [3.32, 3.05, 19.013], [5.573, 5.115, 12.051], [2.719, 3.015, 13.762]]}, "notes_on_the_results": {"known_limit": "Where our DFT code holds a lanthanide's 4f shell in the core, it uses pslibrary's PAW files with an added f projector. That projector was set by agreement with VASP, so a repeat in VASP isn't wholly independent. "}, "run_times": ["melt and quench of 2 cells with the learned potential PET-MAD, 64 runs (171 atoms): 2,297 to 5,352 s each on 4 vCPUs (AMD EPYC, Intel Xeon).", "r²SCAN relaxation in our DFT code, 128 runs (171 atoms): 134 to 730 s each on 16 vCPUs (AMD EPYC, Intel Xeon).", "HSE06 single point in our DFT code, 4 runs (171 atoms): 404 to 484 s each on 16 vCPUs (AMD EPYC)."]}